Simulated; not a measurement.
{"formula": "CaMnSi2O6", "space_group": "C2/c", "property": "surface energy and band edges", "of": {"face": "(0 1 0)", "termination": "2 O, with Ca at 0.42 Å beneath it as cut"}, "method": {"name": "r²SCAN+U (U = 1.7 eV on Mn) on a slab, with HSE06 for the band edges that are marked so", "program": "dft", "known_error": "Magnets with a gap are untested, and on ten faces of other crystals ionisation energies were on average 0.8 eV too low in r²SCAN and 0.4 eV off in HSE06, and up to 1.7 and 1.1 too low. No slab in those tests had a U."}, "notes": ["The slab was started in the crystal's magnetic order, and no other was tried at the face.", "The band edges are the crystal's own, and leave out the face's states in the gap.", "The moments are sizes, for each element's outermost atoms, however deep those lie. Each is within a sphere whose radius is about 0.4 of its atom's shortest bond, so a change in that bond at the face changes the value by that alone.", "The cut parts a slightly buckled plane of atoms, and a face that ends in the whole plane can have very different values.", "The cut breaks 7.9 Ca–O (2.37 Å) and 7.9 Mn–O (2.12 Å) bonds per nm², for the two new faces together.", "With a U, the d or f electrons at a face may have several states, and no other was sought.", "The slab is bare and stoichiometric. A learned potential (PET-OMat) chose its cut and starting positions, from which r²SCAN+U relaxed it, with its middle held. A reconstruction may have been missed.", "The remaining notes are on the crystal's structure and ground state.", "In our tests on oxides of divalent Mn or Ni, the gap in r²SCAN with a U was mostly too narrow, by up to 1.8 eV.", "r²SCAN+U can choose the wrong magnetic order, or give one to a crystal that really has none."], "structure": {"cell": {"a": 9.956, "b": 9.116, "c": 5.279, "beta": 104.95}, "sites": [["Ca", "4e", 0, 0.198, 0.25], ["Mn", "4e", 0, 0.5938, 0.25], ["Si", "8f", 0.2123, 0.0923, 0.7621], ["O", "8f", 0.121, 0.4061, 0.1551], ["O", "8f", 0.1363, 0.2437, 0.67], ["O", "8f", 0.1518, 0.0195, 0.0022]], "relaxed_in": "r²SCAN+U (U = 1.7 eV on Mn)", "starting_structure": "a measured one from the Crystallography Open Database", "slab": {"atoms": 100, "thickness_A": 22.8, "surface_cell": {"a": 5.28, "b": 9.99, "gamma": 105.7}}}, "values": {"surface_energy_J_per_m2": 0.96, "ionisation_energy_eV": 5.7, "electron_affinity_eV": 2.01, "ionisation_energy_hse06_eV": 6.36, "electron_affinity_hse06_eV": 1.72, "gap_at_face_eV": 3.16, "empty_surface_states_below_conduction_bottom_eV": 0.52, "tensile_surface_stress_averaged_over_directions_N_per_m": 1.5, "outer_atoms_move_out_from_slab_middle_A": {"O": -0.04}, "moment_within_spheres_of_topmost_atoms_μB": {"Mn": 4.01}, "their_moment_within_spheres_in_the_crystal_μB": {"Mn": 4.22}}, "ground_state": {"method": "r²SCAN+U", "program": "dft", "energy_above_hull_meV_per_atom": 0, "magnetic_order": "antiferromagnetic"}, "run_times": {"this_property": ["The learned potential PET-OMat, first guess at the structure, which DFT may not use (20 atoms): 9 s on 4 vCPUs (AMD EPYC).", "The learned potential PET-OMat, screening and relaxations of candidate slabs, 4 runs: from 98 s (at most 96 atoms, 1 face) to 8.2 min (at most 96 atoms, 13 faces) on 16 vCPUs, summing to 20 min.", "r²SCAN+U relaxation in a fixed cell, 3 runs (spin-polarised, cell with vacuum): from 43 s (60 atoms, 8 k-points, 6 steps) to 2.8 min (60 atoms, 9 k-points, 7 steps) on 16 vCPUs, summing to 4.6 min.", "r²SCAN+U single point, 4 runs (spin-polarised): from 29 s (20 atoms, 54 k-points) to 3.9 min (40 atoms, 12 k-points, cell with vacuum) on 4 vCPUs, summing to 5.8 min.", "r²SCAN+U single point (60 atoms, 12 k-points, spin-polarised, cell with vacuum): 82 s on 16 vCPUs (AMD EPYC).", "r²SCAN+U single point (60 atoms, 9 k-points, spin-polarised, cell with vacuum): 4 s on one H100 GPU.", "r²SCAN+U relaxation in a fixed cell, 3 runs (spin-polarised, cell with vacuum): from 89 s (60 atoms, 12 k-points, 5 steps) to 2.1 min (100 atoms, 8 k-points, 5 steps) on 16 vCPUs, summing to 5.6 min.", "r²SCAN+U single point, 6 runs (spin-polarised, cell with vacuum): from 28 s (60 atoms, 12 k-points) to 2.7 min (100 atoms, 12 k-points) on 16 vCPUs, summing to 5.9 min.", "r²SCAN+U single point with band energies, 3 runs (spin-polarised, cell with vacuum): from 2.0 min (100 atoms, 12 k-points, bands at 22 k-points) to 3.2 min (60 atoms, 12 k-points, bands at 29 k-points) on 16 vCPUs, summing to 8.2 min.", "r²SCAN+U single point with band energies, 2 runs (20 atoms, bands at 1 k-point, spin-polarised): 28 s (24 k-points) and 34 s (36 k-points) on 4 vCPUs (Intel Xeon).", "HSE06 single point (20 atoms, 24 k-points, spin-polarised): 26 s on 16 vCPUs (AMD EPYC).", "HSE06 single point, 3 runs (spin-polarised, cell with vacuum): from 49 s (40 atoms, 6 k-points) to 7.4 min (60 atoms, 6 k-points) on 16 vCPUs, summing to 11 min.", "Together these used 16 vCPU-hours and 4 s of an H100.", "These runs were for 3 cuts of its faces together."]}}